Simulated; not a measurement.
{"formula": "Sc4Ga3", "space_group": "R-3", "property": "relaxed structure and formation energy", "method": {"name": "r²SCAN", "program": "dft", "known_error": "On alloys and other crystals with few anions or none in our tests, it missed measured formation enthalpies by 0.05 eV per atom and volumes by 1.5% on average. Its competing phases and elements may have used any of our builds. Put on one zero, their energies agreed within 0.13 meV per atom in nine of ten, but about one magnetic run in fifty ended in another state."}, "notes": ["A learned potential took the relaxation's first steps, and DFT finished it. No distortion of lower symmetry was looked for, except any that an order of spins or orbitals brings, so the crystal may be unstable against one.", "The hull is built from a list of measured and predicted phases of these elements, in the same method. Most of those were relaxed by a learned potential and then loosely by DFT, which in a few left the potential's cell as it was.", "In our tests the cohesive energies of 22 transition metals missed by 0.4 eV per atom on average, and a compound carries its elements' errors in proportion.", "The states at the Fermi level are averaged over about 0.1 eV.", "A label such as Sc1 counts that element's sites, in the structure's order.", "The formation energy is relative to hcp Sc (ferromagnetic in r²SCAN, unlike the real metal; the moments lower that metal by about 40 meV per Sc atom) and α-Ga.", "Our list of phases has no other structure of this formula, so none was compared.", "r²SCAN can give a metal moments that are too large, or that the real one lacks, and can choose the wrong order."], "structure": {"cell": {"a": 12.64, "c": 5.907}, "sites": [["Sc", "3a", 0, 0, 0], ["Sc", "3b", 0, 0, 0.5], ["Sc", "18f", 0.0526, 0.2521, 0.1791], ["Ga", "18f", 0.0487, 0.2241, 0.7001]], "relaxed_in": "r²SCAN", "before_relaxation": {"source": "a calculated one from the Alexandria database", "space_group": "R-3", "cell": {"a": 12.694, "c": 5.925}, "sites": [["Sc", "3a", 0, 0, 0], ["Sc", "3b", 0, 0, 0.5], ["Sc", "18f", 0.0523, 0.252, 0.179], ["Ga", "18f", 0.0481, 0.2238, 0.6996]]}}, "values": {"formation_energy_eV_per_atom": -0.579, "energy_above_hull_meV_per_atom": 76, "cohesive_energy_eV_per_atom": 4.1, "band_gap_eV": 0.0, "states_at_fermi_level_per_eV_per_atom": 0.72, "unenhanced_sommerfeld_coefficient_mJ_per_K2_per_mol_of_atoms": 1.69, "density_g_per_cm3": 4.74, "volume_Å3_per_atom": 19.46, "magnetic_order": "antiferromagnetic", "kind_of_order_is_decided_in_this_method": true, "net_moment_μB_per_formula_unit": 0.0, "dimensions_of_bonding": 3, "is_polar": false, "nearest_neighbours_Å": {"Sc–Ga": 2.83, "Sc–Sc": 2.95}, "neighbours": {"Sc1": "8 Sc (2 at 2.95 and 6 at 3.10 Å) and 6 Ga at 3.13 Å", "Sc2": "6 Ga at 2.84 Å and 8 Sc (2 at 2.95 and 6 at 3.47 Å)", "Sc3": "7 Ga at 2.83 to 3.10 Å and 7 Sc at 3.10 to 3.60 Å", "Ga": "9 Sc at 2.83 to 3.13 Å and 1 Ga at 3.28 Å"}, "lowest_mixture_of_other_formulas": [{"formula": "Sc3Ga2", "space_group": "I4/mcm", "share_of_atoms": 0.714, "formation_energy_eV_per_atom": -0.643, "structure_is_from": "the Materials Project"}, {"formula": "ScGa", "space_group": "Cmcm", "share_of_atoms": 0.286, "formation_energy_eV_per_atom": -0.683, "structure_is_from": "the Materials Project"}], "energy_above_that_mixture_meV_per_atom": 76}, "notes_on_the_results": {"notes": ["The relaxed crystal is itself among the listed phases, one from Alexandria."]}, "run_times": {"relaxation_and_ground_state": ["The learned potential PET-MAD, first guess at the structure, which DFT may not use (14 atoms): 13 s on 4 vCPUs (AMD EPYC).", "r²SCAN single point, 2 runs (14 atoms): 12 s (135 k-points, light settings) and 28 s (54 k-points, spin-polarised) on 4 vCPUs (AMD EPYC).", "r²SCAN single point, 7 runs (spin-polarised): from 15 s (14 atoms, 160 k-points, light settings) to 57 s (28 atoms, 80 k-points, light settings) on 16 vCPUs (AMD EPYC), summing to 3.7 min.", "r²SCAN relaxation (14 atoms, 135 k-points, spin-polarised, 6 steps): 33 s on 16 vCPUs (AMD EPYC).", "r²SCAN single point with band energies (28 atoms, 160 k-points, bands at 78 k-points, spin-polarised): 85 s on 16 vCPUs (AMD EPYC).", "Together these used 95 vCPU-minutes."]}}